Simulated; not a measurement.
{"formula": "NiPt3O8", "space_group": "R-3m", "property": "band gap", "method": {"name": "HSE06, without phonons or spin–orbit coupling, but for the values that name the coupling", "program": "dft", "known_error": "In our tests on eight compounds of Cr, Fe, Co or Ni without moments, HSE06's gap was always wider than the measured one, by 0.5 to 2.3 eV, about as much as it lay above plain r²SCAN's."}, "notes": ["If this gap lies between the filled and the empty d levels of Ni, HSE06 may overstate it, since in pyrite it sets such levels over 1 eV farther apart than GW does (Zhang and Jiang, 2021, Front. Chem. 9, 747972).", "The change that spin–orbit coupling makes to the gap is from HSE06 made self-consistent with it.", "Coordinates of k are in the reciprocal axes of the conventional cell."], "structure": {"cell": {"a": 6.069, "c": 12.783}, "sites": [["Ni", "3a", 0, 0, 0], ["Pt", "9e", 0.5, 0, 0], ["O", "6c", 0, 0, 0.2568], ["O", "18h", 0.1748, 0.8252, 0.5941]], "relaxed_in": "r²SCAN+rVV10", "starting_structure": "a calculated one from the Alexandria database"}, "values": {"band_gap_eV": 1.89, "gap_type": "direct", "valence_top_at": "zone-boundary point k = (0, 0.5, 1)", "conduction_bottom_at": "zone-boundary point k = (0, 0.5, 1)", "least_direct_gap_eV": 1.89, "band_gap_with_spin_orbit_eV": 1.86, "least_direct_gap_with_spin_orbit_eV": 1.86}, "ground_state": {"method": "r²SCAN+rVV10", "program": "dft", "energy_above_hull_meV_per_atom": 84, "band_gap_eV": 0.83, "band_gap_with_spin_orbit_eV": 0.8, "magnetic_order": "none"}, "run_times": {"this_property": ["HSE06 single point with band energies, 2 runs (12 atoms): 12 s (3×3×3 k-mesh, bands at 1 k-point) and 25 s (5×5×5 k-mesh, bands at 3 k-points) on 16 vCPUs (AMD EPYC).", "HSE06+SOC single point with band energies (12 atoms, 3×3×3 k-mesh, bands at 1 k-point): 91 s on 16 vCPUs (AMD EPYC).", "Together these used 34 vCPU-minutes."]}}